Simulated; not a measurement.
{"formula": "Ag4Hg3Sn2Se9", "space_group": "P1", "property": "point defect", "of": {"defect": "Se vacancy", "site": ["Se", "1a", -0.0422, 0.3379, 0.4113]}, "method": {"name": "r²SCAN+rVV10 supercell at one k-point, searched from several starting structures in PBEsol, corrected for its size, and set against HSE06's band edges", "program": "VASP 6.6.1, with our DFT code for the band edges and the permittivity, and pydefect 0.10.1 for the correction", "known_error": "Seven anion vacancies' levels were 0.6 eV from measured ones on average; formation energies were 0.5 eV off for Schottky and Frenkel pairs, nearly all in halides, and a like calculation of neutral oxygen vacancies was 0.8 eV off."}, "notes": ["The remaining notes are on the crystal's structure and ground state.", "r²SCAN+rVV10 puts Cu's and Ag's filled d levels too high, so such a compound's gap is typically 0.6 to 1.1 eV too narrow, and can close."], "caution": "Some of these results are doubtful; see the notes after them.", "structure": {"cell": {"a": 7.378, "b": 7.234, "c": 10.409, "alpha": 93.43, "beta": 89.21, "gamma": 119.06}, "sites": [["Ag", "1a", 0, 0, 0], ["Ag", "1a", 0.0659, 0.6698, 0.2767], ["Ag", "1a", 0.0318, 0.348, 0.6717], ["Ag", "1a", 0.3008, 0.6136, -0.1065], ["Hg", "1a", 0.3139, 0.4265, 0.3386], ["Hg", "1a", 0.8131, 0.8084, 0.5416], ["Hg", "1a", 0.6887, 0.0466, 0.2542], ["Sn", "1a", 0.3714, 1.0151, 0.6146], ["Sn", "1a", 0.6569, 0.3387, -0.0367], ["Se", "1a", -0.0422, 0.3379, 0.4113], ["Se", "1a", 0.0542, 0.0065, 0.729], ["Se", "1a", 0.4078, 0.6944, 0.658], ["Se", "1a", 0.3436, 1.0438, 0.3731], ["Se", "1a", 0.3401, 0.3562, 0.0456], ["Se", "1a", 0.6812, 0.366, 0.7123], ["Se", "1a", 0.6359, -0.0166, 0.0061], ["Se", "1a", 0.6955, 0.6849, 0.3146], ["Se", "1a", 1.0104, 0.649, 0.0267]], "relaxed_in": "r²SCAN+rVV10", "starting_structure": "a calculated one from the Materials Project"}, "values": {"host_band_gap_eV": 1.0, "stable_charges": [2, 0], "further_charges_may_be_stable": true, "transition_levels": [{"charges": "+2/0", "above_valence_band_eV": 0.05, "below_conduction_band_eV": 0.95}], "formation_energy_with_fermi_level_at_valence_band_top_eV": {"+2": 0.12, "0": 0.21}, "formation_energy_with_fermi_level_in_mid_gap_eV": 0.21, "growth_for_these_energies": {"favours_the_defect": "most", "chemical_potentials_from_elements_at_0_K_eV": {"Se": -0.19}, "in_equilibrium_with": ["the phases into which the crystal would decompose, in its place", "solid SnSe₂ from the Materials Project", "solid Ag₈SnSe₆ from the Materials Project", "solid AgSnSe₂ from the Materials Project"]}, "opposite_growth": {"chemical_potentials_from_elements_at_0_K_eV": {"Se": -0.05}, "in_equilibrium_with": ["the phases into which the crystal would decompose, in its place", "solid SnSe₂ from the Materials Project", "solid Ag₈SnSe₆ from the Materials Project", "solid AgSe₂ (structure by analogy)"], "adds_to_formation_energy_eV": 0.14}}, "ground_state": {"method": "r²SCAN+rVV10", "program": "our DFT code", "energy_above_hull_meV_per_atom": 28, "magnetic_order": "none"}, "notes_on_the_results": {"notes": ["Charges from +2 to 0 were calculated, in a supercell of 54 atoms whose images lie 12.5 Å apart. There, at one mean-value k-point, away from Γ, VASP relaxed nine defect structures with PBEsol, and then, with r²SCAN+rVV10, the best at each charge that the defect held. A relaxation stops, often at its first step in the second functional, once it is predicted to gain under 4 meV more in the first or 8 meV in the second, and that gain is counted. One that runs out of steps may have up to 50 meV left. The size correction (after Kumagai and Oba) uses a static permittivity taken as 13.1 to 16.2 by axis. In our DFT code's perturbation theory with r²SCAN a polar vibration is too near zero in frequency to fix the permittivity, and that vibration is taken as real and very soft. That functional gives this crystal a direct gap of only 0.55 eV, so the permittivity is a rough one, from a coarse k-mesh that avoids the points of high symmetry. Of two sites it is on the one that is lowest at a charge of +2, by 0.70 eV in PBEsol. Its other charges were started only there, and on another site its levels may differ. Of the nine sites that Se has, only three were calculated.", "Aligned by the mean electrostatic potential, HSE06's valence-band top lies 0.31 eV below r²SCAN+rVV10's, and its conduction-band bottom 0.18 eV above r²SCAN+rVV10's, whose gap is 0.51 eV with the supercell's settings. These values leave out spin–orbit coupling, which narrows the ground state's gap by 0.03 eV. Unless it is said below, a deep level stays put while those edges move, so its depth changes by that edge's shift.", "The level (+2/0) takes more than one electron at once, and there the charge +1 lies at most 0.05 eV higher (which is what a free hole adds to the charge of 0), so the size of any negative U isn't known.", "At a charge of +2, one Hg atom nearby moves 1.3 Å away from the site, and then has 3 Se at 2.49 to 2.88 Å, while one other Hg atom moves 0.8 Å away from the site. At a charge of 0, one Ag atom nearby moves 1.3 Å towards the site, and then has 3 Se at 2.74 to 2.93 Å, 2 Hg at 2.89 to 2.98 Å and 1 Ag at 3.07 Å.", "These energies put the crystal 28 meV per atom above its competing phases of other formulas, which is within the functional's error, so it is taken as level with them, which narrows the chemical potentials' range or fixes them.", "It didn't settle on every site, so a lower one may have been missed. No run was made at a negative charge, since the search stops where PBEsol shows no level of the defect's own for more electrons, so such a state isn't ruled out. That near the valence-band top, and at so high a charge, (+2/0) may not lie in the gap at all, given the error of the correction for the cell's size.", "The level (+2/0) lies inside r²SCAN's own valence band, and would leave the gap if it moved with that edge to HSE06's. Only the nearest neighbours are listed, so longer bonds may be left out.", "The remaining notes are on the crystal's structure and ground state.", "The crystal's relaxation moved far from the starting structure."]}, "run_times": {"this_property": ["Our DFT code, r²SCAN single point (18 atoms, 24 k-points): 62 s on 4 vCPUs (Intel Xeon Platinum 8488C).", "Our DFT code, r²SCAN single point (18 atoms, 90 k-points): 22 s on 16 vCPUs (AMD EPYC).", "Our DFT code, r²SCAN single point with band energies, 2 runs (18 atoms, 60 k-points): 55 s (bands at 15 k-points) and 11 min (bands at 178 k-points) on 4 vCPUs (AMD EPYC).", "Our DFT code, r²SCAN single point with band energies (18 atoms, 60 k-points, bands at 7 k-points): 29 s on 16 vCPUs (AMD EPYC).", "Our DFT code, HSE06 single point, 2 runs (18 atoms, 32 k-points): 5.7 to 10 min each on 32 vCPUs.", "Our DFT code, r²SCAN single point with band energies (18 atoms, 48 k-points, bands at 4 k-points): 90 s on 4 vCPUs (Intel Xeon Platinum 8488C).", "Our DFT code, r²SCAN DFPT permittivity and Born charges with their ground state (18 atoms, 18 k-points): 62 s on one H100 GPU.", "Our DFT code, r²SCAN DFPT Γ-point phonons with their ground state (18 atoms, 18 k-points): 4.0 min on 16 vCPUs (Intel Xeon).", "pydefect, finite-size charge corrections, 7 runs: 2 to 3 s each on 4 vCPUs (Intel Xeon), summing to 15 s.", "Its runs, timed or not, include those on the perfect crystal, and any on an element, but not those behind its hull of competing phases."]}}